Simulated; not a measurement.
{"formula": "FrSbCl6", "space_group": "C2/c", "property": "refractive index and optical absorption", "method": {"name": "r²SCAN+rVV10 by independent particles, moved to HSE06's gap, without excitons, local fields, phonons or spin–orbit coupling", "program": "dft", "known_error": "In our tests on 54 crystals with direct gaps over 1.2 eV, it missed the refractive index measured below the gap by 3% on average, while Abbe numbers were about a quarter too high, and absorption near the edge was often only half the measured."}, "notes": ["If p, d or f levels of Sb form a band edge, spin–orbit coupling mixes them, which can brighten a weak or forbidden transition, though not one that parity forbids.", "The onsets share the error of HSE06's gap. In our tests on 31 oxides and halides of Zn, Cd, Ga, In, Ge, Sn or Sb, HSE06's gap was nearly always narrower than the measured one, by 0.55 eV on average.", "The remaining notes are on the crystal's structure and ground state.", "Rough estimates, from structures that learned potentials relaxed, put some other structures of this formula higher, and DFT didn't calculate them.", "Nearly all the compounds of Fr from which the hull is built are copies of like elements' compounds, so a missing competing phase is likelier than usual.", "The gap of a halide in r²SCAN+rVV10 is typically 25 to 35% too narrow, by our tests."], "values": {"refractive_index_at_long_wavelengths": 1.82, "electronic_permittivity": 3.3, "refractive_index_at_589_nm": 1.86, "birefringence_at_long_wavelengths": 0.005, "birefringence_at_589_nm": 0.006, "abbe_number": 23, "onset_of_direct_absorption_at_1_per_μm_eV": 3.58, "onset_above_band_gap_eV": 0.19, "onset_of_direct_absorption_at_10_per_μm_eV": 3.81, "direct_absorption_at_589_nm_per_μm": 0, "efficiency_of_an_ideal_solar_cell_0.5_μm_thick_by_direct_absorption_percent": 1.0}, "structure": {"cell": {"a": 12.283, "b": 6.411, "c": 12.39, "beta": 102.4}, "sites": [["Fr", "4e", 0, 0.1216, 0.25], ["Sb", "4c", 0.25, 0.25, 0], ["Cl", "8f", 0.0761, 0.3785, 0.8944], ["Cl", "8f", 0.1566, 0.0554, 0.543], ["Cl", "8f", 0.215, 0.4207, 0.1611]], "relaxed_in": "r²SCAN+rVV10", "starting_structure": "a guess, made by putting other elements into another crystal's structure, with its cell estimated from like compounds, by learned potentials and a fit to DFT's volumes"}, "ground_state": {"method": "r²SCAN+rVV10", "program": "dft", "energy_above_hull_meV_per_atom": 0, "magnetic_order": "none"}, "notes_on_the_results": {"notes": ["Every transition is moved up by 0.91 eV, which makes the least direct gap 3.40 eV, as in HSE06. That is also its band gap.", "The transition across r²SCAN+rVV10's least direct gap, at Γ, is forbidden or nearly so: its Kane energy 2|p|²/m is under 0.01 eV. No transition at that point up to 3.0 eV higher has a mean Kane energy of 1 eV.", "The polarisations' onsets lie close together: their spread, from where one reaches 1 per μm to where all do, is 0.03 eV.", "Up to 10 eV, the mean ε₂, smoothed by 0.1 eV, has peaks of 1.7 at 4.2 eV, 7.2 at 7.5 eV and 5.5 at 8.9 eV."]}, "run_times": {"this_property": ["HSE06 single point with band energies (16 atoms, 24 k-points, bands at 4 k-points): 38 s on 32 vCPUs (Intel Xeon).", "r²SCAN+rVV10 single point with independent-particle optics, 2 runs (16 atoms, 48 k-points): 29 s (1 k-point for the optics, 31 empty bands) and 3.0 min (84 empty bands, k·p interpolation between the k-points) on 16 vCPUs (Intel Xeon).", "Together these used 75 vCPU-minutes."]}}